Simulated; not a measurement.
{"formula": "Gd2SiAt2", "space_group": "P-3m1", "property": "Mössbauer parameters", "of": {"nucleus": "155Gd"}, "method": {"name": "r²SCAN+rVV10", "program": "dft", "known_error": "In our tests its isomer shifts missed 17 measured ones by 0.02 mm/s on average, of a range of 0.7."}, "notes": ["The parameters are for atoms at rest. Velocities are for the γ ray of 86.5 keV. The coupling is eQVzz, for the ground level's tabulated quadrupole moment Q of +1270 mb (Stone, IAEA, INDC(NDS)-0833, 2021).", "The isomer shift is against a source in SmPd₃, from the density at the nucleus by a straight line that is fitted to the measured shifts of 17 sites. Thirteen of those sites are in closely related silicides, and none is in an oxide. In our tests on three metals, Vzz was 0.4 to 1.6 times the measured one.", "Spin–orbit coupling is left out, which can move the gradients at and beside Gd and At. In our tests it moved some heavy elements' by next to nothing, and Bi's in Bi₂Se₃ by over half.", "The gradients are those of the magnetic state, whose order, uneven filling of the orbitals or slight distortion can give a site a gradient or an asymmetry that the structure's symmetry forbids.", "Where the asymmetry is near 1, the signs and Vzz's axis say little.", "The remaining notes are on the crystal's structure and ground state.", "Nearly all the compounds of At from which the hull is built are copies of like elements' compounds, so a missing competing phase is likelier than usual.", "Spin–orbit coupling, left out unless a result names it, is strong in At. In our r²SCAN tests it raised four astatides' formation energies by 0.2 eV per At atom, lowered KAtF₄'s by as much, and narrowed the astatides' gaps by up to 0.9 eV.", "With spin–orbit coupling a gap in r²SCAN+rVV10 is usually too narrow, so it needn't be nearer the real one than the gap without.", "r²SCAN+rVV10 can choose the wrong magnetic order, or give one to a crystal that really has none."], "caution": "The crystal's structure or ground state is in some doubt; see the notes after the results.", "values": {"sites": {"Gd": {"isomer_shift_mm_per_s": 0.5, "quadrupole_coupling_mm_per_s": 0.06, "Vzz_1e21_V_per_m2": 0.134, "asymmetry": 0.83, "Vzz_axis": "at right angles to c"}}}, "structure": {"cell": {"a": 4.275, "c": 10.904}, "sites": [["Gd", "2d", "1/3", "2/3", 0.1434], ["Si", "1a", 0, 0, 0], ["At", "2d", "1/3", "2/3", 0.6614]], "relaxed_in": "r²SCAN+rVV10", "starting_structure": "a guess, made by putting other elements into another crystal's structure, with its cell estimated from like compounds, by learned potentials and a fit to DFT's volumes"}, "ground_state": {"method": "r²SCAN+rVV10", "program": "dft", "energy_above_hull_meV_per_atom": 0, "magnetic_order": "antiferromagnetic"}, "notes_on_the_results": {"notes": ["No hyperfine field is given, since in our tests at Eu and Gd its contact part was 3 to 8 times the whole measured field.", "The remaining notes are on the crystal's structure and ground state.", "In r²SCAN+rVV10, a gap as narrow as this crystal's is often half the real one, or less."]}, "run_times": {"this_property": ["r²SCAN+rVV10 single point with electric field gradients (10 atoms, 288 k-points, spin-polarised): 40 s on 16 vCPUs (AMD EPYC)."]}}